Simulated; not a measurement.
{"material": "amorphous Si₃₇B₃₃Al₃₀ oxide", "nominal_atomic_percent": {"Al": 11.17, "B": 12.29, "O": 62.76, "Si": 13.78}, "how_its_cells_were_made": "The learned potential PET-MAD-S 1.6 cooled 6 melts of about 102 atoms (starting temperature 4200 to 4500 K) at 120 K/ps, with its pressure corrected to DFT's, to 45% of their starting temperature, and then to 300 K in a few ps. VASP, in r²SCAN+rVV10 without spin, then relaxed each glass's atoms and volume at 0 K. Springs kept the hot anions from pairing. So fast a quench leaves more disorder than a real glass has, and the composition may really crystallise or unmix.", "cells": 6, "density": {"method": "The volume that VASP's r²SCAN+rVV10 gave after the learned potential's quench.", "known_error": "It was 4% from the measured density (root mean square) in 45 oxide glasses and dense films.", "g_per_cm3": 2.31}, "thermal_conductivity": {"method": "Calculated by the harmonic theory of Allen and Feldman, in r²SCAN+rVV10 without spin, by our plane-wave PAW DFT code. That relaxed each cell's atoms again at its volume, to 0.003 eV/Å, and found its force constants by perturbation theory, at 500 eV and Γ. They were interpolated to 4×4×4 wavevectors, with the long-ranged forces of the Born charges. A mode's diffusivity sums its couplings to the others by the heat flux, and we gave that sum's delta function a Gaussian's standard deviation of 1.6 meV, which is four spacings of the lower half of the modes. The modes have Bose–Einstein statistics, and the structure is frozen at every temperature. Anharmonicity, the long free paths of sound waves, any electrons' heat and a film's interfaces are left out.", "known_error": "It usually reads low, and it failed its check on films. For about 55 bulk oxide glasses at room temperature, it gave a median 0.8 of the measured value, and 0.65 to 1.1 for eight in ten. About a quarter of those were measured as diffusivities, which we multiplied by our own heat capacities. For 19 oxide and nitride films the median was 0.8 too, but that range was 0.5 to 1.6, and it predicted the changes between one laboratory's films no better than assuming none. In–Zn and In–Ga–Zn oxides read 0.45 to 0.75, and no oxide of Hf or Zr could be checked. Other temperatures are nearly unchecked, and the cold values can be much lower still, as Si₃N₄'s was at 100 K.", "numerical_tests": "In tests on three to fourteen oxide cells each, other k-points, a higher cutoff or HSE06 moved the value at 300 K by under 2%. Twice the atoms moved Al₂O₃'s by 2%, and SiO₂'s by −1 ± 8%. VASP's force constants, with our own sum, agreed within 3% in two cells.", "cautions": ["Some of these results are doubtful; see the notes after them."], "at_300_k_w_per_m_k": 0.808, "its_standard_error_over_the_cells": 0.01, "by_cell_at_300_k_w_per_m_k": {"1": 0.784, "2": 0.817, "3": 0.758, "4": 0.812, "5": 0.817, "6": 0.857}, "thermal_diffusivity_at_300_k_mm2_per_s": 0.44, "by_temperature_w_per_m_k": {"100 K": 0.393, "150 K": 0.548, "200 K": 0.661, "250 K": 0.744, "300 K": 0.808, "400 K": 0.895, "500 K": 0.95, "600 K": 0.986}, "notes_on_the_results": {"cautions": ["In cells 3 and 4, some interpolated modes away from Γ are imaginary, and are left out."]}}, "minimum_thermal_conductivity": {"method": "Cahill and Pohl's formula, for comparison, with the speeds of sound from Voigt's averages of VASP's r²SCAN+rVV10 elastic constants. For those a learned potential proposed how the ions follow a strain.", "known_error": "For about 75 oxides and nitrides, the value at 300 K was a median 1.0 times the measured one, and 0.7 to 1.6 for eight in ten. Such cells' Young's moduli average about a fifth under the measured ones, so the speeds are probably a tenth low.", "longitudinal_and_transverse_speeds_km_per_s": [5.47, 3.17], "at_300_k_w_per_m_k": 1.0, "at_high_temperature_w_per_m_k": 1.2}, "thermodynamics": {"method": "Our harmonic sums over the same r²SCAN+rVV10 modes of our DFT code, at constant volume.", "known_error": "They weren't checked against measurements. They leave out anharmonicity, expansion, the glass transition and the configurational entropy.", "heat_capacity_j_per_g_k": {"100 K": 0.285, "150 K": 0.443, "200 K": 0.58, "250 K": 0.696, "300 K": 0.794, "400 K": 0.945, "500 K": 1.05, "600 K": 1.12}, "vibrational_entropy_at_300_k_j_per_k_and_mole_of_atoms": 13.9, "zero_point_energy_mev_per_atom": 108.0}, "vibrations": {"method": "Our sums over the same harmonic r²SCAN+rVV10 modes and Allen–Feldman diffusivities of our DFT code, with the cells pooled. A participation ratio is 1 where all atoms share a mode's energy equally.", "known_error": "They weren't checked against measurements. In four cells of various glasses, VASP's wavenumbers agreed within about 5 cm⁻¹ (root mean square). So small a cell describes the lowest band poorly, and overstates a localised mode's participation ratio.", "columns": ["per cent of the modes", "their mean diffusivity in mm²/s", "per cent of the conductivity at 300 K", "their mean participation ratio at Γ", "per cent of the infrared intensity at Γ, by the Born charges of every cell"], "by_wavenumber_per_cm": {"0 to 100": [6.1, 0.8, 18.8, 0.42, 0.1], "100 to 200": [11.6, 0.583, 25.2, 0.43, 0.6], "200 to 300": [11.7, 0.492, 20.1, 0.43, 1.8], "300 to 400": [11.4, 0.403, 14.4, 0.42, 4.2], "400 to 500": [9.3, 0.321, 8.1, 0.41, 5.7], "500 to 600": [6.7, 0.287, 4.4, 0.36, 4.0], "600 to 700": [8.9, 0.251, 4.1, 0.28, 6.7], "700 to 800": [7.4, 0.245, 2.7, 0.28, 8.4], "800 to 900": [5.1, 0.157, 0.9, 0.18, 7.2], "900 to 1000": [3.4, 0.082, 0.2, 0.11, 5.6], "1000 to 1100": [5.5, 0.132, 0.5, 0.13, 13.5], "1100 to 1200": [4.2, 0.165, 0.3, 0.13, 11.4], "1200 to 1300": [2.7, 0.148, 0.1, 0.1, 8.0], "1300 to 1400": [2.2, 0.174, 0.1, 0.07, 8.1], "1400 to 1500": [2.1, 0.171, 0.1, 0.07, 8.4], "1500 to 1600": [1.3, 0.166, 0.0, 0.05, 5.0], "1600 to 1700": [0.3, 0.075, 0.0, 0.02, 1.3], "1700 to 1800": [0.1, 0.003, 0.0, 0.03, 0.1]}}, "dielectric_response": {"method": "Perturbation theory in r²SCAN+rVV10 by our DFT code, on a shifted 2×2×2 mesh, with the ions' part from the harmonic modes at Γ. One soft mode can dominate that part in a cell, so these are medians over every cell.", "known_error": "These weren't themselves checked against measurements. In 356 oxide cells both constants were a median 2% above those of a method in VASP, whose static constant erred by about 25% against measured oxides. That one was 1.6 to 1.8 times too high for five of nine films with much La or Zr, and only 0.4 to 0.6 of the four highest measured constants, those of Nb₂O₅, SrTa₂O₆, LaLuO₃ and a bismuth borate.", "electronic_dielectric_constant": 2.29, "static_dielectric_constant": 4.75, "mean_born_charges_e": {"Al": 2.71, "B": 2.22, "O": -1.61, "Si": 3.19}}, "run_times": ["r²SCAN+rVV10 relaxation, perturbation theory with a field and Allen–Feldman sums in our DFT code, 6 runs (102 atoms): 348 to 475 s each on 16 vCPUs (AMD EPYC, Intel Xeon)."]}